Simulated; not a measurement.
{"formula": "CaLaNi2Al4", "space_group": "Amm2", "property": "orbital make-up of the electronic states", "method": {"name": "r²SCAN, with Löwdin's projections of the states", "program": "our DFT code", "known_error": "In our tests on 61 crystals, our DFT code and VASP agreed within 0.05 eV on a centre and 1 point on a share nine times in ten, but another choice of orbitals often changes a share by 10 to 60% of itself, and typically moves a centre by 0.1 eV, or by 0.3 for an early metal's d and 0.7 for a metal's p."}, "notes": ["Our DFT code projects the states on free atoms' orbitals, made orthogonal by Löwdin's method, and our own script averages over energy, so counts and shares are approximate.", "A shell's centre is the mean energy of the middle 80% of its filled states, over all its element's atoms, and its marks are the means around their 10% and 90% points. Its count includes its share of the bonds, so a formally empty shell has one too.", "Energies are from the Fermi level, and states are counted down to −12 eV, or −17 for La 5d and Al 3p. A shell may have gaps between its marks, so its centre is a mean and needn't be a level. Weight in a distant band can pull a mark far out, and the centre too.", "Densities of states are of both spins, and are converged to about 5%, except beside narrow peaks and in dips. Those at the Fermi level are averaged over about 0.1 eV, so beside a steep edge they take in its tail.", "The rest of the states lies in shells that aren't named, such as most elements' outer s, or in no orbital, as between the atoms. Most metals' empty p shells aren't projected on, so their neighbours' counts and shares take in part of that weight.", "The empty d shell of Ca is projected on for the shares, and not for the counts.", "The d shells of Ca and La are wide enough to take in part of the neighbours' states, so their weight in the filled states and at the Fermi level can be too high.", "The f shell of La is empty in the free atom, so its count is mixed in from other states, and its weight in the filled states and at the Fermi level depends much on the projection."], "structure": {"cell": {"a": 7.041, "b": 4.063, "c": 10.819}, "sites": [["Ca", "2a", 0, 0, 0], ["La", "2b", 0.5, 0, 0.0985], ["Ni", "2a", 0, 0, 0.2682], ["Ni", "2b", 0.5, 0, 0.8276], ["Al", "4c", 0.1883, 0, 0.7264], ["Al", "4c", 0.3067, 0, 0.3749]], "relaxed_in": "r²SCAN", "starting_structure": "a calculated one from the Open Quantum Materials Database"}, "values": {"filled_shells": {"La 5d": {"electrons_per_atom": 2.3, "centre_eV": -2.06, "lower_mark_eV": -5.6, "upper_mark_eV": -0.2}, "La 4f": {"electrons_per_atom": 0.2, "centre_eV": -1.53, "lower_mark_eV": -3.9, "upper_mark_eV": -0.2}, "Ni 3d": {"electrons_per_atom": 8.9, "centre_eV": -2.08, "lower_mark_eV": -3.1, "upper_mark_eV": -1.1}, "Al 3p": {"electrons_per_atom": 2.4, "centre_eV": -2.72, "lower_mark_eV": -6.4, "upper_mark_eV": -0.5}}, "states_at_the_fermi_level_per_eV_per_atom": 0.59, "mean_states_per_eV_per_atom_in_ranges_from_the_fermi_level": {"−1.5 to 0 eV": 0.69, "−0.3 to 0 eV": 0.59, "0 to 0.3 eV": 0.51, "0 to 1.5 eV": 0.4}, "shares_at_the_fermi_level_percent": {"Al 3p": 38, "La 5d": 25, "Ni 3d": 15, "Ca 3d": 9, "La 4f": 2, "the rest": 12}, "states_at_the_fermi_level_per_eV_per_atom_of_its_element": {"Ca 3d": 0.41, "La 5d": 1.17, "La 4f": 0.073, "Ni 3d": 0.35, "Al 3p": 0.45}}, "ground_state": {"method": "r²SCAN", "program": "our DFT code", "energy_above_hull_meV_per_atom": 19, "magnetic_order": "none"}, "notes_on_the_results": {"notes": ["Within 1.5 eV of the Fermi level the density of states, per eV and atom and averaged over about 0.1 eV, is highest (0.99) at −1.25 eV. Within 1.5 eV of the Fermi level it is lowest (0.24) at +0.70 eV."]}, "run_times": {"this_property": ["Our DFT code, r²SCAN single point with density of states, 2 runs (8 atoms, 405 k-points, 2,890-point k-mesh for the density of states): 37 to 49 s each on 16 vCPUs (AMD EPYC).", "Of these, the runs added for the analysis of the shells (methods run: r²SCAN) used 9.9 vCPU-minutes.", "Of these, the runs added for the analysis of the Fermi level (methods run: r²SCAN) used 13 vCPU-minutes.", "A calculation may also rest on runs that weren't added for it."]}}